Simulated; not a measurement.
{"formula": "In9Sn2Bi", "space_group": "P4/mmm", "property": "plasma frequency and Fermi velocity", "method": {"name": "r²SCAN", "program": "The DFT code and BoltzTraP2 26.3.1", "known_error": "In our tests on 28 metals, its plasma frequencies missed the measured ones by 13% in the median and were mostly too high, most of all in the magnets Fe and FeSn, at 1.7 and 2.6 times the measured."}, "notes": ["BoltzTraP2 interpolated the bands from 15912 irreducible k-points. The sums over the Fermi surface are at 300 K, without spin–orbit coupling. The plasma frequency is Drude's, unscreened. All electrons are taken to have one mean free path λ, which isn't calculated. Correlations that make electrons heavier are left out.", "The remaining notes are on the crystal's structure and ground state.", "r²SCAN puts grey tin, the reference for Sn, about 0.1 eV per atom too far below white tin, the metal (against the real difference in Mehl et al., arXiv:2010.07168). So a metal's formation energy can be about 0.1 eV too high for each Sn atom, as our fit to measured intermetallics also finds, with a wide scatter. That changes its energy above the hull only where elemental Sn is a competing phase."], "values": {"plasma_frequency_eV": 7.98, "rms_fermi_velocity_1e5_m_per_s": 11.7, "resistivity_times_mean_free_path_1e-16_ohm_m2": 9.69, "lowest_plasma_frequency_eV": 7.78, "highest_plasma_frequency_eV": 8.35, "resistivity_times_mean_free_path_along_best_axis_1e-16_ohm_m2": 9.23, "resistivity_times_mean_free_path_along_worst_axis_1e-16_ohm_m2": 9.94}, "structure": {"cell": {"a": 4.774, "c": 14.346}, "sites": [["In", "1a", 0, 0, 0], ["In", "2e", 0, 0.5, 0.5], ["In", "2g", 0, 0, 0.3345], ["In", "4i", 0, 0.5, 0.1706], ["Sn", "2h", 0.5, 0.5, 0.3381], ["Bi", "1c", 0.5, 0.5, 0]], "relaxed_in": "r²SCAN", "starting_structure": "a calculated one from the Alexandria database"}, "ground_state": {"method": "r²SCAN", "program": "dft", "energy_above_hull_meV_per_atom": 87, "magnetic_order": "none"}, "notes_on_the_results": {"notes": ["The plasma frequency is 7.78 eV in the ab plane and 8.35 along c, with a root mean square of 7.98. On their own k-mesh, these sums have 0.49 states per eV and atom at the Fermi level.", "The resistivity times λ is 9.94 × 10⁻¹⁶ Ω m² in the ab plane and 9.23 along c, with a harmonic mean of 9.69."]}, "run_times": {"this_property": ["r²SCAN single point with band energies (12 atoms, 128 k-points, bands at 40 k-points): 26 s on 4 vCPUs (Intel Xeon).", "r²SCAN single point with band energies, 27 runs (12 atoms, 128 k-points): from 8 s (bands at 72 k-points) to 2.6 min (bands at 1,768 k-points) on 16 vCPUs, summing to 23 min.", "BoltzTraP2, band interpolation and Boltzmann transport, 6 runs (12 atoms, 8 bands): from 16 s (40 irreducible k-points) to 98 s (2,842 irreducible k-points) on 4 vCPUs (Intel Xeon), summing to 3.7 min.", "BoltzTraP2, band interpolation and Boltzmann transport, 2 runs (12 atoms, 8 bands): 4.9 min (7,714 irreducible k-points) and 26 min (15,912 irreducible k-points) on 32 vCPUs (AMD EPYC).", "Together these used 23 vCPU-hours."]}}